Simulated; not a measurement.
{"formula": "Zr3Te2S4", "space_group": "P3m1", "property": "electric field gradients and quadrupole couplings", "method": {"name": "r²SCAN+rVV10", "program": "dft", "known_error": "In our tests on 74 crystals, 83 quadrupole couplings of various elements lay typically 10% from the measured ones, and within 25% four times in five, though small ones can be far off."}, "notes": ["The gradients are for atoms at rest. Vzz is the tensor's principal value of largest size. A coupling is the size of eQVzz/h, for the isotope's tabulated quadrupole moment Q (Stone, IAEA, INDC(NDS)-0833, 2021). A site's number counts its element's sites in the structure's order.", "Spin–orbit coupling is left out, which can move the gradients at and beside Te. In our tests it moved some heavy elements' by next to nothing, and Bi's in Bi₂Se₃ by over half."], "caution": "The crystal's structure or ground state is in some doubt; see the notes after the results.", "structure": {"cell": {"a": 3.773, "c": 18.615}, "sites": [["Zr", "1a", 0, 0, 0], ["Zr", "1a", 0, 0, 0.3061], ["Zr", "1a", 0, 0, 0.6511], ["Te", "1b", "1/3", "2/3", 0.4095], ["Te", "1b", "1/3", "2/3", 0.7543], ["S", "1b", "1/3", "2/3", 0.0751], ["S", "1c", "2/3", "1/3", 0.2356], ["S", "1c", "2/3", "1/3", 0.5801], ["S", "1c", "2/3", "1/3", 0.9246]], "relaxed_in": "r²SCAN+rVV10", "starting_structure": "a calculated one, made by putting other elements into a structure from the Materials Project or the Crystallography Open Database and relaxing it with the learned potential PET-OMat"}, "values": {"sites": {"Zr1": {"Vzz_1e21_V_per_m2": 0.82, "asymmetry": 0.0, "isotope": "91Zr", "quadrupole_coupling_size_MHz": 3.47, "highest_NQR_line_MHz": 1.04}, "Zr2": {"Vzz_1e21_V_per_m2": -1.05, "asymmetry": 0.0, "isotope": "91Zr", "quadrupole_coupling_size_MHz": 4.48, "highest_NQR_line_MHz": 1.34}, "Zr3": {"Vzz_1e21_V_per_m2": -1.19, "asymmetry": 0.0, "isotope": "91Zr", "quadrupole_coupling_size_MHz": 5.06, "highest_NQR_line_MHz": 1.52}, "Te1": {"Vzz_1e21_V_per_m2": -10.2, "asymmetry": 0.0}, "Te2": {"Vzz_1e21_V_per_m2": -10.1, "asymmetry": 0.0}, "S1": {"Vzz_1e21_V_per_m2": -0.71, "asymmetry": 0.0, "Vzz_axis": "along c", "isotope": "33S", "quadrupole_coupling_size_MHz": 1.2, "highest_NQR_line_MHz": 0.599}, "S2": {"Vzz_1e21_V_per_m2": 0.9, "asymmetry": 0.0, "Vzz_axis": "along c", "isotope": "33S", "quadrupole_coupling_size_MHz": 1.51, "highest_NQR_line_MHz": 0.757}, "S3": {"Vzz_1e21_V_per_m2": 1.03, "asymmetry": 0.0, "Vzz_axis": "along c", "isotope": "33S", "quadrupole_coupling_size_MHz": 1.73, "highest_NQR_line_MHz": 0.867}, "S4": {"Vzz_1e21_V_per_m2": -0.58, "asymmetry": 0.0, "Vzz_axis": "along c", "isotope": "33S", "quadrupole_coupling_size_MHz": 0.971, "highest_NQR_line_MHz": 0.485}}}, "ground_state": {"method": "r²SCAN+rVV10", "program": "dft", "energy_above_hull_meV_per_atom": 14, "magnetic_order": "none"}, "notes_on_the_results": {"notes": ["By Löwdin's projections, S1's p orbital along the axis of Vzz holds 1.57 electrons, and the two across it 1.55 each on average; S2's p orbital along the axis of Vzz holds 1.54 electrons, and the two across it 1.55 each on average; S3's p orbital along the axis of Vzz holds 1.54 electrons, and the two across it 1.55 each on average. These counts move charge from anions to cations, so they compare only between sites with like neighbours, and to about 0.03 electron. In our tests an imbalance of under 0.2 electron followed the gradient poorly.", "At Zr1, Zr2, Zr3, Te1 and Te2, a coarser mesh of k-points may change the gradient by up to a quarter, or by 0.04 × 10²¹ V/m² where it is small.", "The remaining notes are on the crystal's structure and ground state.", "The ground state's bands, in r²SCAN+rVV10, touch or overlap only slightly, and that functional can close a real gap.", "Spin–orbit coupling takes the ground state's density of states at the Fermi level from 0.12 to 0.15 per eV per atom."]}, "run_times": {"this_property": ["r²SCAN+rVV10 single point with electric field gradients, 2 runs (9 atoms): 20 s (972 k-points) and 33 s (2,178 k-points) on 16 vCPUs (AMD EPYC).", "r²SCAN+rVV10 single point (9 atoms, 441 k-points): 42 s on 4 vCPUs (AMD EPYC).", "Together these used 17 vCPU-minutes."]}}